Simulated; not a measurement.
{"film": "TiSi", "face": "TiSi(210)", "precursor": "TiBr4", "co_reactants": ["Si2Cl6", "H2"], "about": "A calculated cycle of thermal atomic layer deposition (ALD), in growth on one face of the film itself, so it says nothing of nucleation on another material. Its values are calculated, and use a measurement only where they say so. The precursor and the process may never have been tried, and volatility wasn't calculated. * marks an adsorbed species, (g) a gas and (s) a solid. Formulas show which atoms are joined, and no multiple bonds.", "caveat": "In rev-vdW-DF2's tests of this slab with Cl, CO and an adatom, a finer k-mesh than the energies' moved an energy of adsorption by up to 0.005 eV (0.3%), a wider cell (where the site was the same) by 0.006 eV (0.4%), and more held layers by 0.03 eV (1.6%), where the percentages are of those energies' mean size.", "series": ["Thermal ALD on TiSi(210) with Si2Cl6 and then H2, in which the metal's precursor changes", "Thermal ALD on TiSi(210) from TiBr4, in which the co-reactant changes", "Thermal ALD from TiBr4 and Si2Cl6 and then H2, in which the film or its face changes"], "conditions": "TiBr4 at 10 Pa for 2 s, then Si2Cl6 at 100 Pa for 10 s, then H2 at 100 Pa for 10 s, each followed by 5 s in vacuum.", "method": {"slab": "The slab was cut from the crystal at rev-vdW-DF2's lattice (a = 6.520, b = 3.632, c = 4.994 Å), and is 8.2 Å thick, with its lowest 56% of atoms held and Si outermost. In rev-vdW-DF2 it had the lowest surface energy of 38 endings of 9 low-index faces that aren't polar, each in its smallest cell, at chemical potentials midway between those of the film's equilibria with its two neighbouring solids.", "dft": "Plane-wave PAW DFT in our DFT code. Each adsorbed fragment and each step was calculated alone on a slab about 11 to 14 Å wide. Learned potentials proposed poses and paths, and rev-vdW-DF2 gave the structures and the adsorbates' harmonic vibrations. r²SCAN+rVV10, optB88-vdW and RPBE are single points on those. optB88-vdW is close kin to rev-vdW-DF2, so their agreement shows little. RPBE has no dispersion, and can leave a molecule unbound on those structures, which acts as a false barrier to its landing, so its kinetics means little for bulky precursors.", "network": "The steps were listed by rule: the loss of each ligand, the scissions of small fragments, chosen transfers of H and of ligands, and the ways to volatile products. A step outside that list may be faster. A metal complex or silane that any of our cycles doses is taken only in the pose in which it lands, even where a step makes it on the face. Some have a form that is lower by 0.2 to about 2 eV, so such a step can be far too slow.", "rates": "Harmonic transition-state theory, on the adsorbates' own modes less a saddle's lowest, with those under 50 cm⁻¹ raised to that, and ideal gases with their full entropy. There's no tunnelling, and equivalent paths count once. Diffusion and a molecule's landing in its adsorbed state are assumed to have no barrier. An atom joins or leaves a solid, with no barrier, as a bare adatom. On a flat face a lone one usually lies well above the solid, so the last ligand may leave more easily at a real step or island. A metal atom can also do so with one of the face's O, as at a kink, and in a further run with one halogen. Either can give etching, which may or may not be real. Where DFT's layers of a compound film's own elements, or of Al or Zn, gather into islands, atoms also pass straight between those and the solids, which can speed etching as well as growth, though a step's values are a lone adatom's. Other atoms first have to leave theirs.", "simulation": "Our own mean-field rate equations, with 15 sites a nm² and nothing fitted to measurements, ran from the clean face for up to 100 cycles. Residues can go on building up for thousands, so even a growth that isn't marked as still changing may later fall, or stop. By-products never return, one with a metal, Si or B but no C or H leaves no faster than its vapour pressure in that functional allows (where it isn't also a reactant, and the calculated solids and 100 Pa of O2 can make it up; RPBE's is often many powers of ten above the others', and can give false etching), and the face keeps its structure. In a cycle, residues stay on top and block the face, and a solid that their chemical potentials favour is only noted. The precursor was also run by itself, on the steps that all its cycles on this face share, and once more with its metal's carbides, nitrides, oxides and phosphides free to grow and one atomic layer of the film within reach. Any carbon of its own can also become graphite, with no barrier, in a third such run, and in no other. In those three its own O, and its N except on a nitride, are crowded as its other fragments are. No other solid has a surface of its own, so the model can miss the growth of an oxide that ends a real window. The cycles ended sooner only where they repeated exactly, or were very slow to integrate. Any others are marked as still changing if their deposit varied by over 5% plus 0.005 atoms a nm² in the last 30, unless they swing. A swing's mean can depend on the time steps. The metal and each calculated compound of the film's two elements can grow, with no barrier to nucleation or to mixing, though a bare metal atom reaches a compound only through its pure solid, and one atomic layer of the earlier film can react in each cycle, or in the whole of a reactant's run by itself. Many windows rest on that depth. Si or B that nothing takes up stays adsorbed, so its dose limits itself by assumption. Bare foreign adatoms that are under 1e-20 a site name no solid, unless the face also holds islands of them, or bare carbon chains.", "crowding": "A fragment's binding weakens as in DFT's layers of it, or of one with the same two or more atoms other than H, and steeply beyond the densest, which a small cell can make too sharp for a large ligand. Any other, and NH3, is raised by the layer's spreading pressure times its van der Waals footprint, and if it's volatile by at most its binding. Any attraction in DFT's layers is left out, unless single atoms gather into islands. A gas with a calculated vapour pressure counts as volatile above 1e-4 Pa, a sharp switch that can itself start or stop the growth. Only this cycle's own layers lend their curves, so another cycle on this face may crowd the same fragment differently. A molecule that may lie on top of the layer takes almost no room, so one that evaporates slowly can pile up past a layer. A metal complex's saddle is raised as its reactants are, and any other by the mean of its two sides. There are no hydrogen bonds between unlike species, so NH3 and H2O are hindered too much. In 5678 of our rev-vdW-DF2 calculations of a fragment or a saddle in a layer of another, made after this rule was chosen, the mean rise was 0.52 eV, and 0.80 eV by this rule, whose mean error was 0.50 eV (77% of the rises' mean size). 40% of those layers were of O, CO, Cl or F, and 75% on pure metals. A full layer can jam, since a step's products need their whole size in it, which can give a false lack of growth. Growth can be very sensitive to those sizes: making one residue 7% smaller cut one cycle's a hundredfold, and giving fragments that differ only in H their own sizes, in place of one, moved some onsets by over 200 K, in several functionals alike. The model also assumes that H crowds only H, that bare metal atoms crowd only each other, that a co-reactant's own O, N, halogen, Si, B, Al or Zn species crowd only each other (but for O beside a halide or oxide precursor), and that all the rest crowd each other. In DFT's layers those groups do crowd each other. The assumption stands in for a real layer's defects and for reactions on top of it, so the groups' amounts can add up to more than a real face holds. One further run has a single group."}, "checks_against_measurements": ["This model missed our pass mark against published processes (70% of each outcome right, and temperatures within 50 K, better than guessing their median and 75% in order). So did an earlier version, whose cases guided its changes. It ran at its own doses, on flat faces, and is fitted to no case, but wasn't built blind to any. Growth counted, self-limited or not, at any temperature that the paper tried, unless one foreign solid stayed favoured. The figures are rev-vdW-DF2's. Its new cases are too few for a pass. Of 6 processes that grew the metal, it grew it in 3, but all of those are just old cases with one more dose. In 6 that grew an oxide or a nitride, it grew no metal, but nothing else either. For 7 precursors, its temperatures of decomposition were a mean 219 K from the published ones (42% of the absolute temperature; +162 K with its sign), or 120 K (23%; +40 K) if their carbon can become graphite, against 85 K for guessing their median. Many of the published ones are only upper bounds, and one is disputed. On the old cases, which are no test of the changes, it grew the metal in 19 of the 24 that did (RPBE in 4, and rev-vdW-DF2 in 2 if every adsorbate crowds every other), and wrongly in 3 of the 11 that didn't. It was off by 78 K (16%; +58 K) in 18 lowest reported temperatures of growth, against 47 K for guessing, and by 267 K (50%; +255 K) in 8 of decomposition, or 126 K (24%; +37 K) with graphite, against 86 K. Temperatures outside 50 to 650 °C count as those ends, and without graphite 9 of the 15 precursors didn't decompose below 650 °C. Most of the processes that grew the metal burn the ligands of Ru, Rh or Ir, and none confirms the model's growth from a chloride, or of a silicide or an aluminide.", "The model also missed our pass mark on published processes for Co, Cu, Ni, Pt, W and four nitrides, with no silicide or aluminide among them. They were listed beforehand, but the model was then changed after runs on closely related cycles, and a few weren't calculated. In rev-vdW-DF2 it grew the metal in 13 of 15 that did (7 if every adsorbate crowds every other, and 4 in RPBE), though two of those were only a Cu precursor's own decomposition. The count stayed at 13 until more of nitrogen's steps were added, which made it 14, but that came after these results had been seen, so the gain is no test. It grew the metal in just 2 of 12 more that had been set aside as poorer tests. It grew a conducting nitride in 2 of 10 that did, and only from 450 °C. Of 28 that gave an oxide, another nitride or nothing, it wrongly grew the conductor in 11 (4 with that crowding), and nothing in 14. With O₂ or O₃ as the only co-reactant, all 12 processes of Co, Cu, Ni and W really gave oxides, but it gave the metal in 7. It was off by a mean 122 K (23% of the absolute temperature; +89 K with its sign) in 11 lowest reported temperatures of growth, most of all on the nitrides, against 79 K for guessing their median. In 11 temperatures of decomposition, many only bounds and none on Cu or Ni, it was off by 264 K (51%; +264 K), or 135 K (26%; +84 K) with graphite, against 66 K. Those figures count as 650 °C the 2 that didn't grow below that, and the 7 that didn't decompose (1 with graphite).", "Against the tabulated enthalpies of 26 whole reactions of 12 precursors (halides, carbonyls and RuO₄), for each molecule of precursor, the mean absolute error was 1.57 eV (47% of the mean size) in rev-vdW-DF2, 1.59 (47%) in r²SCAN+rVV10, 1.94 (57%) in optB88-vdW and 1.76 (52%) in RPBE. Every one was too far uphill in every method, so the methods' spread doesn't show this error. VASP repeated three of them in all but RPBE, and was a further 0.05 to 0.36 eV uphill (2% to 13% of the error). In rev-vdW-DF2, 93 differences between them of over 0.3 eV (5.1 on average) were 15% off, and 95% had the right sign. So rev-vdW-DF2 missed our pass mark (0.5 eV and 15%). For 3 that burn two precursors' ligands, the mean absolute error was 5.53 eV (8.9% of the mean size) in rev-vdW-DF2, 4.46 (7.1%) in r²SCAN+rVV10, 5.67 (9.1%) in optB88-vdW and 4.88 (7.8%) in RPBE. So rev-vdW-DF2 missed our pass mark (the same).", "Against 15 barriers of small molecules on Ru, Rh, Ir and NiAl, derived from measurements (three are those of functionals that match molecular beams, one of them RPBE), the mean absolute error was 0.41 eV (46% of the mean size) in rev-vdW-DF2, 0.50 (55%) in r²SCAN+rVV10, 0.35 (39%) in optB88-vdW and 0.16 (18%) in RPBE. On average rev-vdW-DF2 put the 7 from the gas 0.56 eV (77%) too low, the 5 splittings on the surface 0.29 eV (31%) too low and the 3 recombinations 0.28 eV (22%) too high. In rev-vdW-DF2, 29 differences between them of over 0.2 eV (0.87 on average) were 58% off, and 86% had the right sign. So rev-vdW-DF2 missed our pass mark (0.2 eV and 25%, with differences under 50% off and 85% right in sign). RPBE met it. Trends between faces are barely tested. No measured case had a halogen, a precursor or a large ligand, or was on Mo or a silicide.", "Against 9 binding energies of H, O and small molecules on Ru, Rh and Ir, derived from measurements, the mean absolute error was 0.33 eV (29% of the mean size) in rev-vdW-DF2, 0.49 (43%) in r²SCAN+rVV10, 0.33 (29%) in optB88-vdW and 0.29 (25%) in RPBE. In rev-vdW-DF2, all of them were too strong. RPBE's error is mostly that of NH₃ and two alkanes, which it binds too weakly or not at all. In rev-vdW-DF2, 7 differences between them of over 0.2 eV (0.61 on average) were 25% off, and 100% had the right sign. So rev-vdW-DF2 missed our pass mark (0.2 eV and 25%, with differences under 50% off and 85% right in sign). Trends between faces are barely tested. No measured case had a halogen, a precursor or a large ligand, or was on Mo or a compound."], "this_network": {"fragments": 50, "steps": {"with a saddle": 64, "with no saddle on their lowest proposed path": 1, "with an estimated top": 5, "dropped, since a fragment of theirs falls apart by itself": 2}, "layers": 8}, "how_steps_are_given": "Each functional's list is the reaction energy and the barrier (electronic, in eV), and log10 of the rate constant per second at 200, 300 and 400 °C. All are for the bare face, and count from reactants that lie apart, so crowding changes them. A rate is the constant times each reactant's coverage, and a landing's is for one site at its dose's pressure. The bonds and the prefactor are rev-vdW-DF2's, and the prefactor goes with the electronic barrier at 300 °C. The lists of fastest steps rank only scissions, chosen transfers and desorption, and not additions or most other reverse steps, which may be faster.", "cycle": {"simulation": "rev-vdW-DF2's at 400 °C", "outcome": "no growth of TiSi", "route": "A closed route for one unit of film, which doesn't run at any useful rate. It's pieced together from the commonest steps in any of that simulation's cycles, with a preference for taking up a co-reactant and for ordinary by-products.", "net": {"reaction": "TiBr4(g) + 1/2 Si2Cl6(g) + 7/2 H2(g) → TiSi(s) + 4 HBr(g) + 3 HCl(g)", "electronic energy, and free energy at 200, 300 and 400 °C with each gas at 1 bar, in eV": {"rev-vdW-DF2": [5.5, 4.04, 3.75, 3.46], "r²SCAN+rVV10": [5.79, 4.33, 4.04, 3.76], "optB88-vdW": [6.03, 4.56, 4.27, 3.99], "RPBE": [5.28, 3.81, 3.52, 3.24]}, "agreement": "The functionals agree on the sign at 300 °C, where they differ by up to 0.75 eV, or 19% of its mean size.", "by_other_methods": {"about": "Enthalpy at 298 K, partly from measurement. The gases and the solid's free atoms are in each method, in Gaussians, with rev-vdW-DF2's vibrations. The atoms condense by their elements' measured enthalpies of sublimation (CRC Handbook, 2000), and a compound forms from its elements in rev-vdW-DF2. It has no spin–orbit coupling, whose lowering of a heavy atom would put deposition further downhill. No rate or simulation uses it. Against the tabulated enthalpies of 12 reductions of gaseous halides and oxides by H₂, the mean absolute error was 0.46 eV (20% of the mean size) in ωB97M-V, 0.55 (23%) in ωB97M(2) and 0.35 (15%) in CCSD(T). So ωB97M-V missed our pass mark (0.5 eV and 15%). On the 26 reactions by which the slabs' methods were checked, the mean absolute error was 0.72 eV (21% of the mean size) in ωB97M-V, 0.85 (25%) in ωB97M(2) and 0.32 (9.4%) in CCSD(T). On the 3 that burn ligands, the mean absolute error was 1.68 eV (2.7% of the mean size) in ωB97M-V, 1.68 (2.7%) in ωB97M(2) and 0.32 (2.1%) in CCSD(T) (on the 1 that gave a value). No scored case had Rh or Ir.", "enthalpy_at_25_°C_eV": {"CCSD(T)": 4.83, "ωB97M-V": 4.23, "ωB97M(2)": 4.93}}}, "doses": [{"dose": "TiBr4", "sum": "TiBr4(g) → TiBr3* + Br*", "steps": [{"step": "TiBr4(g) → TiBr4*", "rev-vdW-DF2": [-2.52, 0.0, 3.6, 3.6, 3.5], "r²SCAN+rVV10": [-2.5, 0.0, 3.6, 3.6, 3.5], "optB88-vdW": [-2.49, 0.0, 3.6, 3.6, 3.5], "RPBE": [-0.67, 0.0, 3.6, 3.6, 3.5]}, {"step": "TiBr4* → TiBr3* + Br*", "rev-vdW-DF2": [-0.24, 0.13, 11.1, 11.4, 11.6], "r²SCAN+rVV10": [-0.33, 0.05, 12.0, 12.1, 12.2], "optB88-vdW": [-0.29, 0.08, 11.7, 11.8, 11.9], "RPBE": [-0.53, 0.0, 12.5, 12.5, 12.6], "bonds_at_the_saddle": "Ti–Br 3.24 Å", "log10_prefactor": 12.5}]}, {"dose": "Si2Cl6", "sum": "Ti5Si4(s) + 1/2 Si2Cl6(g) → 5 TiSi(s) + 3 Cl*", "steps": [{"step": "Si2Cl6(g) → Si2Cl6*", "times": "1/2", "rev-vdW-DF2": [-0.99, 0.0, 4.7, 4.7, 4.6], "r²SCAN+rVV10": [-0.99, 0.0, 4.7, 4.7, 4.6], "optB88-vdW": [-1.11, 0.0, 4.7, 4.7, 4.6], "RPBE": [0.55, 0.55, -6.2, -4.9, -4.0]}, {"step": "Si2Cl6* → SiCl2SiCl3* + Cl*", "times": "1/2", "note": "Its top is the highest of several saddles.", "rev-vdW-DF2": [-1.82, 0.07, 11.7, 11.8, 11.9], "r²SCAN+rVV10": [-1.7, 0.18, 10.5, 10.8, 11.0], "optB88-vdW": [-1.79, 0.1, 11.4, 11.5, 11.6], "RPBE": [-1.58, 0.27, 9.5, 10.0, 10.4], "bonds_at_the_saddle": "Si–Cl 2.29 Å", "log10_prefactor": 12.4}, {"step": "SiCl2SiCl3* → SiCl3* + SiCl2*", "times": "1/2", "rev-vdW-DF2": [-0.59, 0.53, 6.8, 7.8, 8.5], "r²SCAN+rVV10": [-0.41, 0.63, 5.8, 6.9, 7.7], "optB88-vdW": [-0.5, 0.65, 5.6, 6.8, 7.6], "RPBE": [-0.27, 0.91, 2.9, 4.5, 5.7], "bonds_at_the_saddle": "Si–Si 3.47 Å", "log10_prefactor": 12.5}, {"step": "SiCl3* → SiCl2* + Cl*", "times": "1/2", "rev-vdW-DF2": [-0.13, 0.12, 11.6, 11.8, 12.0], "r²SCAN+rVV10": [-0.04, 0.17, 11.1, 11.4, 11.6], "optB88-vdW": [-0.14, 0.1, 11.8, 12.0, 12.1], "RPBE": [-0.04, 0.12, 11.6, 11.8, 12.0], "bonds_at_the_saddle": "Si–Cl 2.85 Å", "log10_prefactor": 12.9}, {"step": "SiCl2* → SiCl* + Cl*", "rev-vdW-DF2": [0.0, 0.14, 11.4, 11.7, 11.8], "r²SCAN+rVV10": [0.02, 0.24, 10.4, 10.8, 11.1], "optB88-vdW": [-0.06, 0.11, 11.8, 12.0, 12.1], "RPBE": [-0.08, 0.17, 11.1, 11.4, 11.6], "bonds_at_the_saddle": "Cl–Si 2.88 Å", "log10_prefactor": 12.9}, {"step": "SiCl* → Cl* + Si*", "rev-vdW-DF2": [-0.25, 0.12, 11.6, 11.8, 12.0], "r²SCAN+rVV10": [-0.33, 0.16, 11.2, 11.5, 11.7], "optB88-vdW": [-0.25, 0.14, 11.4, 11.7, 11.8], "RPBE": [-0.32, 0.16, 11.2, 11.5, 11.7], "bonds_at_the_saddle": "Si–Cl 2.63 Å", "log10_prefactor": 12.9}, {"step": "Ti5Si4(s) + Si* → 5 TiSi(s)", "reaction_energy_eV": {"rev-vdW-DF2": -0.77, "r²SCAN+rVV10": -0.93, "optB88-vdW": -0.72, "RPBE": -0.78}}]}, {"dose": "H2", "sum": "4 TiSi(s) + TiBr3* + 7/2 H2(g) + Br* + 3 Cl* → Ti5Si4(s) + 4 HBr(g) + 3 HCl(g)", "steps": [{"step": "TiBr3* → TiBr2* + Br*", "rev-vdW-DF2": [0.45, 0.48, 7.5, 8.4, 9.0], "r²SCAN+rVV10": [0.52, 0.59, 6.3, 7.4, 8.1], "optB88-vdW": [0.43, 0.5, 7.3, 8.2, 8.9], "RPBE": [0.29, 0.53, 6.9, 7.9, 8.6], "bonds_at_the_saddle": "Ti–Br 3.28 Å", "log10_prefactor": 12.6}, {"step": "TiBr2* → TiBr* + Br*", "rev-vdW-DF2": [1.06, 1.06, 2.0, 3.9, 5.2], "r²SCAN+rVV10": [0.96, 0.96, 3.3, 5.2, 6.4], "optB88-vdW": [1.02, 1.02, 2.7, 4.5, 5.7], "RPBE": [0.96, 0.96, 2.8, 4.6, 5.8], "bonds_at_the_saddle": "Ti–Br 3.99 Å", "log10_prefactor": 13.3}, {"step": "H2(g) → H2*", "times": "7/2", "rev-vdW-DF2": [-0.38, 0.0, 5.8, 5.7, 5.7], "r²SCAN+rVV10": [-0.42, 0.0, 5.8, 5.7, 5.7], "optB88-vdW": [-0.36, 0.0, 5.8, 5.7, 5.7], "RPBE": [-0.17, 0.0, 5.1, 5.0, 5.0]}, {"step": "TiBr* → Ti* + Br*", "rev-vdW-DF2": [1.04, 1.07, 1.0, 3.0, 4.4], "r²SCAN+rVV10": [1.15, 1.2, -0.4, 1.8, 3.4], "optB88-vdW": [1.02, 1.08, 0.9, 2.9, 4.3], "RPBE": [1.06, 1.17, -0.1, 2.1, 3.6], "bonds_at_the_saddle": "Ti–Br 5.14 Å", "log10_prefactor": 12.4}, {"step": "H2* → 2 H*", "times": "7/2", "rev-vdW-DF2": [-0.11, 0.64, 7.4, 8.4, 9.1], "r²SCAN+rVV10": [-0.14, 0.65, 7.3, 8.3, 9.0], "optB88-vdW": [-0.07, 0.67, 7.1, 8.1, 8.8], "RPBE": [0.01, 0.71, 6.7, 7.8, 8.6], "bonds_at_the_saddle": "H–H 1.36 Å", "log10_prefactor": 14.0}, {"step": "Br* + H* → HBr*", "times": "4", "rev-vdW-DF2": [1.27, 1.32, -0.2, 2.2, 4.0], "r²SCAN+rVV10": [1.31, 1.36, -0.7, 1.9, 3.7], "optB88-vdW": [1.31, 1.36, -0.7, 1.9, 3.7], "RPBE": [1.16, 1.2, 1.0, 3.3, 4.9], "bonds_at_the_saddle": "Br–H 1.46 Å", "log10_prefactor": 13.8}, {"step": "HBr* → HBr(g)", "times": "4", "rev-vdW-DF2": [0.53, 0.53, 9.5, 10.3, 10.9], "r²SCAN+rVV10": [0.56, 0.56, 9.2, 10.1, 10.7], "optB88-vdW": [0.56, 0.56, 9.2, 10.1, 10.7], "RPBE": [0.1, 0.1, 13.0, 13.1, 13.1], "log10_prefactor": 15.0}, {"step": "Cl* + H* → HCl*", "times": "3", "rev-vdW-DF2": [1.24, 1.25, 0.2, 2.6, 4.3], "r²SCAN+rVV10": [1.26, 1.26, 0.0, 2.5, 4.2], "optB88-vdW": [1.28, 1.29, -0.3, 2.2, 4.0], "RPBE": [1.12, 1.13, 1.5, 3.7, 5.2], "bonds_at_the_saddle": "Cl–H 1.31 Å", "log10_prefactor": 13.6}, {"step": "HCl* → HCl(g)", "times": "3", "rev-vdW-DF2": [0.47, 0.47, 9.9, 10.6, 11.1], "r²SCAN+rVV10": [0.51, 0.51, 9.5, 10.3, 10.8], "optB88-vdW": [0.49, 0.49, 9.7, 10.5, 11.0], "RPBE": [0.07, 0.07, 13.0, 13.1, 13.1], "log10_prefactor": 14.8}, {"step": "Ti* → Ti(s)", "reaction_energy_eV": {"rev-vdW-DF2": -1.12, "r²SCAN+rVV10": -0.99, "optB88-vdW": -1.12, "RPBE": -1.08}}, {"step": "5 TiSi(s) → Ti5Si4(s) + Si*", "times": "4/5", "reaction_energy_eV": {"rev-vdW-DF2": 0.77, "r²SCAN+rVV10": 0.93, "optB88-vdW": 0.72, "RPBE": 0.78}}, {"step": "5/4 Ti(s) + Si* → 1/4 Ti5Si4(s)", "times": "4/5", "reaction_energy_eV": {"rev-vdW-DF2": -2.01, "r²SCAN+rVV10": -2.22, "optB88-vdW": -1.98, "RPBE": -2.0}}]}]}, "competing_reactions": {"fastest_steps_of_each_reactant_and_ligand": {"TiBr4*": [{"step": "TiBr4* → TiBr3* + Br*", "values": "as above"}, {"step": "TiBr4* + Si* → TiBr3* + SiBr*", "rev-vdW-DF2": [0.0, 0.58, 6.0, 7.1, 7.8], "r²SCAN+rVV10": [0.0, 0.52, 6.6, 7.6, 8.3], "optB88-vdW": [-0.05, 0.55, 6.3, 7.3, 8.0], "RPBE": [-0.23, 0.41, 7.8, 8.5, 9.1], "bonds_at_the_saddle": "Ti–Br 3.29 Å, Br–Si 2.36 Å", "log10_prefactor": 12.2}, {"step": "TiBr4* + SiCl3* → TiBr3* + SiBrCl3*", "note": "Its top isn't a converged saddle, but is held where a learned potential's was.", "rev-vdW-DF2": [-3.0, 0.0, 2.1], "r²SCAN+rVV10": [1.3, 1.3, -1.2, 1.2, 2.8], "optB88-vdW": [1.48, 1.48, -2.2, 0.6, 2.5], "RPBE": [0.72, 1.27, -1.3, 1.1, 2.7], "log10_prefactor": 13.6}, {"step": "TiBr4* → TiBr4(g)", "rev-vdW-DF2": [2.52, 2.52, -8.7, -4.2, -1.1], "r²SCAN+rVV10": [2.5, 2.5, -8.5, -4.0, -0.9], "optB88-vdW": [2.49, 2.49, -8.4, -3.9, -0.8], "RPBE": [0.67, 0.67, 11.1, 12.1, 12.8], "log10_prefactor": 18.0}], "Si2Cl6*": [{"step": "Si2Cl6* → SiCl2SiCl3* + Cl*", "values": "as above"}, {"step": "Si2Cl6* → 2 SiCl3*", "note": "Its top is the highest of several saddles.", "rev-vdW-DF2": [-2.28, 0.38, 8.9, 9.6, 10.1], "r²SCAN+rVV10": [-2.06, 0.68, 5.7, 7.0, 7.8], "optB88-vdW": [-2.16, 0.39, 8.8, 9.5, 10.0], "RPBE": [-1.8, 0.71, 5.4, 6.7, 7.6], "bonds_at_the_saddle": "Si–Si 2.74 Å", "log10_prefactor": 13.0}, {"step": "Si2Cl6* → Si2Cl6(g)", "rev-vdW-DF2": [0.99, 0.99, 7.4, 9.1, 10.2], "r²SCAN+rVV10": [0.99, 0.99, 7.5, 9.1, 10.2], "optB88-vdW": [1.11, 1.11, 6.2, 8.1, 9.3], "RPBE": [-0.55, 0.0, 13.0, 13.1, 13.1], "log10_prefactor": 17.8}], "H2*": [{"step": "H2* → H2(g)", "rev-vdW-DF2": [0.38, 0.38, 11.3, 11.9, 12.2], "r²SCAN+rVV10": [0.42, 0.42, 10.9, 11.5, 12.0], "optB88-vdW": [0.36, 0.36, 11.6, 12.1, 12.4], "RPBE": [0.17, 0.17, 13.0, 13.1, 13.1], "log10_prefactor": 15.2}, {"step": "H2* → 2 H*", "values": "as above"}, {"step": "H2* + Br* → HBr* + H*", "rev-vdW-DF2": [1.16, -2.0, 0.7, 2.6], "r²SCAN+rVV10": [1.17, 1.58, -2.5, 0.3, 2.3], "optB88-vdW": [1.24, 1.62, -2.9, 0.0, 2.0], "RPBE": [1.17, 1.52, -1.8, 0.8, 2.7], "bonds_at_the_saddle": "H–H 1.64 Å, H–Br 1.48 Å", "log10_prefactor": 14.2}]}, "the_precursor_alone": {"about": "One dose and purge of the precursor on the clean face at 400 °C, in rev-vdW-DF2's simulation.", "gases_given_off_less_taken_up_per_nm2": {"TiBr4(g)": -1.7, "TiBr3(g)": 0.56}, "left_on_each_nm2": {"Br*": 1.7, "TiBr3*": 1.1, "Si*": 0.32}, "one_of_its_routes": "TiBr4(g) → TiBr3* + Br*", "steps": [{"step": "TiBr4(g) → TiBr4*", "values": "as above"}, {"step": "TiBr4* → TiBr3* + Br*", "values": "as above"}]}, "by_thermodynamics": {"about": "Each reactant's most favourable overall reaction by itself or with the film, whatever its rate, among the calculated solids and this network's gases, by rev-vdW-DF2's free energy at 300 °C.", "TiBr4": "none", "Si2Cl6": {"reaction": "5 TiSi(s) + Si2Cl6(g) → 7/2 TiSi2(s) + 3/2 TiCl4(g)", "electronic energy, and free energy at 200, 300 and 400 °C with each gas at 1 bar, in eV": {"rev-vdW-DF2": [-0.95, -1.47, -1.56, -1.65], "r²SCAN+rVV10": [-0.62, -1.13, -1.23, -1.32], "optB88-vdW": [-0.66, -1.17, -1.27, -1.36], "RPBE": [-1.03, -1.54, -1.64, -1.73]}, "agreement": "The functionals agree on the sign at 300 °C, where they differ by up to 0.41 eV, or 29% of its mean size."}, "H2": "none"}, "decomposition_in_the_gas": {"method": "Single points in Gaussian bases in our DFT code, on PBE0-D3(BJ) structures, for the single steps that a search with the learned potential OrbMol-v2 found likeliest. Saddles have transition-state theory's rates, and bonds that break without one a ceiling, from rejoining at every collision. The rates are for 10 Pa of the vapour in 100 Pa of N2, and are forward ones alone, so less is lost where the products rejoin. Surfaces, chains and routes of several steps aren't counted, and can be far faster. Against 5 measured rates of silanes' and aluminium alkyls' eliminations at high pressure, the rates were off by a mean factor of 18.1 in ωB97M-V, 19.8 in PBE0-D3(BJ) and 86.0 in r²SCAN-D4. As free-energy barriers, in ωB97M-V, 8 differences between them of over 0.2 eV (0.68 on average) were 29% off, and 100% had the right sign. So ωB97M-V missed our pass mark (tenfold, with differences under 50% off and 85% right in sign). No transition metal's rate was checked, nor the slowing at low pressure. These rates aren't in the simulation.", "TiBr4": {"fastest_at_400_°C": "TiBr4 → TiBr3 + Br", "doubts": ["Some of these results are doubtful; see the notes after them."], "log10 of a ceiling on the calculated channels' forward rate per second at 200, 300 and 400 °C": {"ωB97M-V": [-13.8, -9.1, -5.9], "PBE0-D3(BJ)": [-16.9, -11.6, -7.9], "r²SCAN-D4": [-20.5, -14.4, -10.3], "ωB97M(2)": [-18.9, -13.2, -9.3], "CCSD(T)": [-18.2, -12.6, -8.8]}, "notes_on_the_results": {"doubts": ["ωB97M-V's energy of TiBr4 → TiBr3 + Br is 44 kJ/mol below CCSD(T)'s 334 (both electronic), so the main value is unsure."]}}, "Si2Cl6": {"fastest_at_400_°C": "Si2Cl6 → SiCl4 + SiCl2", "log10 of the calculated channels' forward rate per second at 200, 300 and 400 °C": {"ωB97M-V": [-7.2, -3.5, -1.0], "PBE0-D3(BJ)": [-7.7, -3.9, -1.3], "r²SCAN-D4": [-7.7, -4.0, -1.3], "ωB97M(2)": [-8.3, -4.4, -1.7], "CCSD(T)": [-8.8, -4.8, -2.1]}}, "H2": {"fastest_at_400_°C": "H2 → 2 H", "log10 of a ceiling on the calculated channels' forward rate per second at 200, 300 and 400 °C": {"ωB97M-V": [-39.8, -31.6, -25.8], "PBE0-D3(BJ)": [-38.0, -30.1, -24.5], "r²SCAN-D4": [-39.4, -31.3, -25.6], "ωB97M(2)": [-39.8, -31.6, -25.8], "CCSD(T)": [-40.2, -31.9, -26.1]}}}}, "simulated_growth": {"about": "Simulated every 25 °C. Growth is the metal's atoms a nm² in the last cycle, and counts from 0.15. It's unlimited, as in chemical vapour deposition, if it's over 30 or if a dose of the precursor by itself still deposits over a quarter as much after 200 to 1,900 s of it, on the shared steps, which lack any traps or routes that this cycle's add. That deposit may then still be changing, by tenfold or more. What one reactant deposits otherwise is named at about that share, and etching is a net loss of the metal. Such rates assume an endless supply of gas. Self-limited growth needn't be saturated, since the cycle may clear the residues that stop a reactant by itself. A window is where growth is self-limited, the metal's share of the deposit is within 9 at.% of the film's, the precursor doesn't go on depositing with its residues, and no foreign solid is named. One is named only if it's favoured at the end of every dose (in unlimited growth, of the precursor's), among the elements and the incomplete set of compounds, nearly all binary, that were calculated. The face also has to hold over one atom a nm² of each of its foreign elements, even if only in whole ligands, so a solid may be favoured within a window too. Of several, the one that gains most for each of its atoms is named, though another may be more stable. All four functionals put every checked deposition from a halide, a carbonyl or RuO4 too far uphill, by about half of its enthalpy's mean size, so a lack of growth, or etching, may be false even where they agree.", "doubt": "In rev-vdW-DF2 at 325 °C a dose converts or removes nearly all of the main solid in the one layer within reach, so with a deeper reach it might go on.", "rev-vdW-DF2": {"outcomes": {"50 to 300 °C": "no growth of TiSi", "325 °C": "no growth of TiSi; a dose converts or removes nearly all of the main solid within reach, so the amounts may depend on that assumed depth", "350 to 400 °C": "no growth of TiSi", "425 to 475 °C": "etching", "500 to 650 °C": "etching; a dose converts or removes nearly all of the main solid within reach, so the amounts may depend on that assumed depth"}, "°C": [100, 150, 200, 250, 300, 350, 400], "Ti in a cycle": [0, 0, 0, 0, 0, 0, 0], "Si in a cycle": [0, 0, 0, 0, 0, 0, 0], "Ti from the precursor alone": [0, 0, 0, 0, 0, 0, -0.0094], "still_changing_in_the_last_cycle": "150 and 300 °C", "at_400_°C_where_the_cycles_give_no_growth": {"left_on_each_nm2": {"TiBr3*": 1.2, "Br*": 0.15, "Si*": 0.12, "TiBr2*": 0.071}, "most_limiting_step": "HBr* → HBr(g), in the dose and purge of H2. Its barrier on the bare face is 0.53 eV. Made ten times faster both ways, it raises the growth a few cycles later from -0.0027 to 0.26, the most of 20 tried that pile up no residue. Over the last 20 of 200 more cycles the mean growth is 0.26 with that haste, and -0.0027 without."}}, "r²SCAN+rVV10": {"outcomes": {"50 to 75 °C": "no growth of TiSi, with solid TiCl3 favoured", "100 to 425 °C": "no growth of TiSi", "450 to 525 °C": "etching", "550 to 650 °C": "etching; a dose converts or removes nearly all of the main solid within reach, so the amounts may depend on that assumed depth"}, "°C": [100, 150, 200, 250, 300, 350, 400], "Ti in a cycle": [0, 0, 0, 0, 0, 0, 0], "Si in a cycle": [0, 0.0089, 0.036, 0.011, 0, 0, 0.011], "Ti from the precursor alone": [0, 0, 0, 0, 0, -0.008, -0.037], "still_changing_in_the_last_cycle": "200 to 400 °C", "at_400_°C_where_the_cycles_give_no_growth": {"left_on_each_nm2": {"Si*": 13, "Br*": 1.2}, "most_limiting_step": "HBr* → HBr(g), in the dose and purge of H2. Its barrier on the bare face is 0.56 eV. Made ten times faster both ways, it raises the growth a few cycles later from -1.4e-05 to 0.0016, the most of 33 tried that pile up no residue. Over the last 20 of 200 more cycles the mean growth is 0.0038 with that haste, and -1.3e-05 without."}}, "optB88-vdW": {"outcomes": {"50 to 125 °C": "no growth of TiSi, with solid TiCl3 favoured", "150 to 375 °C": "no growth of TiSi", "400 to 450 °C": "etching", "475 to 650 °C": "etching; a dose converts or removes nearly all of the main solid within reach, so the amounts may depend on that assumed depth"}, "°C": [100, 150, 200, 250, 300, 350, 400], "Ti in a cycle": [0, 0, 0, 0, 0, -0.0053, -0.34], "Si in a cycle": [0, 0, 0, 0, 0, -0.0053, -0.34], "Ti from the precursor alone": [0, 0, 0, 0, 0, 0, -0.019], "at_375_°C_where_the_cycles_give_no_growth": {"left_on_each_nm2": {"Cl*": 1.5, "TiBr3*": 1.4, "Br*": 0.88, "Si*": 0.13}}}, "RPBE": {"outcomes": {"50 to 375 °C": "no growth of TiSi", "400 to 475 °C": "etching", "500 to 650 °C": "etching; a dose converts or removes nearly all of the main solid within reach, so the amounts may depend on that assumed depth"}, "°C": [100, 150, 200, 250, 300, 350, 400], "Ti in a cycle": [0, 0, 0, 0, 0, -0.028, -0.34], "Si in a cycle": [0, 0, 0, 0, 0, -0.028, -0.34], "Ti from the precursor alone": [0, 0, 0, 0, 0, -0.051, "etches all within reach"], "still_changing_in_the_last_cycle": "300 °C", "at_375_°C_where_the_cycles_give_no_growth": {"left_on_each_nm2": {}}}, "rev-vdW-DF2, if every adsorbate crowds every other": {"50 to 300 °C": "no growth of TiSi", "325 °C": "no growth of TiSi; a dose converts or removes nearly all of the main solid within reach, so the amounts may depend on that assumed depth", "350 to 425 °C": "no growth of TiSi", "450 to 500 °C": "etching", "525 to 650 °C": "etching; a dose converts or removes nearly all of the main solid within reach, so the amounts may depend on that assumed depth"}, "rev-vdW-DF2, if a metal atom can join or leave the film with one halogen, as at a kink": {"50 to 350 °C": "no growth of TiSi", "375 to 450 °C": "etching", "475 to 650 °C": "etching; a dose converts or removes nearly all of the main solid within reach, so the amounts may depend on that assumed depth"}}, "one_simulated_cycle": {"about": "Cycle 14 of rev-vdW-DF2's simulation at 400 °C, on each nm². Only the largest amounts are given.", "doses": [{"dose": "TiBr4", "gases_given_off_less_taken_up": {"TiBr4(g)": -0.98, "TiBr3(g)": 0.74}, "left_after_its_purge": {"TiBr3*": 1.5, "Br*": 1.1, "Si*": 0.12, "Cl*": 0.057}, "change_in_solids": {}}, {"dose": "Si2Cl6", "gases_given_off_less_taken_up": {"SiCl2(g)": 5.0, "Si2Cl6(g)": -2.5, "TiBr4(g)": 0.18, "TiCl4(g)": 0.054}, "left_after_its_purge": {"Cl*": 4.8, "TiBr3*": 1.4, "Br*": 0.88}, "change_in_solids": {"TiSi(s)": 0.69, "Ti5Si4(s)": -0.15}}, {"dose": "H2", "gases_given_off_less_taken_up": {"HCl(g)": 4.8, "H2(g)": -2.9, "HBr(g)": 0.94, "TiBr4(g)": 0.0088}, "left_after_its_purge": {"TiBr3*": 1.2, "Br*": 0.15, "Si*": 0.12, "TiBr2*": 0.071, "Cl*": 0.056}, "change_in_solids": {"TiSi(s)": -0.69, "Ti5Si4(s)": 0.15}}]}, "simulated_window_up_to_400_°C": {"rev-vdW-DF2": "none", "r²SCAN+rVV10": "none", "optB88-vdW": "none", "RPBE": "none", "agreement": "No functional has one.", "rev-vdW-DF2, if every adsorbate crowds every other": "none", "rev-vdW-DF2, if a metal atom can join or leave the film with one halogen, as at a kink": "none"}}